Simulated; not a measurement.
{"formula": "Sr3Ag3Zn8", "space_group": "Immm", "property": "orbital make-up of the electronic states", "method": {"name": "r²SCAN, with Löwdin's projections of the states", "program": "our DFT code", "known_error": "In our tests on 61 crystals, our DFT code and VASP agreed within 0.05 eV on a centre and 1 point on a share nine times in ten, but another choice of orbitals often changes a share by 10 to 60% of itself, and typically moves a centre by 0.1 eV, or by 0.3 for an early metal's d and 0.7 for a metal's p."}, "notes": ["Our DFT code projects the states on free atoms' orbitals, made orthogonal by Löwdin's method, and our own script averages over energy, so counts and shares are approximate.", "A shell's centre is the mean energy of the middle 80% of its filled states, over all its element's atoms, and its marks are the means around their 10% and 90% points. Its count includes its share of the bonds, so a formally empty shell has one too.", "In our tests against measurement (in arXiv:1505.05245 and arXiv:2007.11150), r²SCAN put the d states of Zn and Cd 1.6 to 3.2 eV too high.", "Energies are from the Fermi level, and states are counted down to −12 eV, or −17 for Zn 3d. A shell may have gaps between its marks, so its centre is a mean and needn't be a level. Weight in a distant band can pull a mark far out, and the centre too.", "Densities of states are of both spins, and are converged to about 5%, except beside narrow peaks and in dips. Those at the Fermi level are averaged over about 0.1 eV, so beside a steep edge they take in its tail.", "The empty d shell of Sr is projected on for the shares, and not for the counts.", "The d shell of Sr is wide enough to take in part of the neighbours' states, so its weight at the Fermi level can be too high."], "caution": "Some of these results are doubtful; see the notes after them.", "values": {"filled_shells": {"Ag 4d": {"electrons_per_atom": 9.9, "centre_eV": -5.03, "lower_mark_eV": -5.9, "upper_mark_eV": -4.2}, "Zn 3d": {"electrons_per_atom": 10.0, "centre_eV": -7.44, "lower_mark_eV": -7.8, "upper_mark_eV": -7.0}}, "states_at_the_fermi_level_per_eV_per_atom": 0.45, "mean_states_per_eV_per_atom_in_ranges_from_the_fermi_level": {"−1.5 to 0 eV": 0.37, "−0.3 to 0 eV": 0.47, "0 to 0.3 eV": 0.41, "0 to 1.5 eV": 0.42}, "shares_at_the_fermi_level_percent": {"Sr 4d": 38, "Ag 4d": 2, "Zn 3d": 1, "the rest": 60}, "states_at_the_fermi_level_per_eV_per_atom_of_its_element": {"Sr 4d": 0.79, "Ag 4d": 0.032, "Zn 3d": 0.006}}, "structure": {"cell": {"a": 4.511, "b": 9.43, "c": 13.48}, "sites": [["Sr", "2a", 0, 0, 0], ["Sr", "4i", 0, 0, 0.3072], ["Ag", "2d", 0.5, 0, 0.5], ["Ag", "4h", 0, 0.2178, 0.5], ["Zn", "8l", 0, 0.2787, 0.1306], ["Zn", "8l", 0, 0.3556, 0.3268]], "relaxed_in": "r²SCAN", "starting_structure": "a calculated one from the Alexandria database"}, "ground_state": {"method": "r²SCAN", "program": "our DFT code", "energy_above_hull_meV_per_atom": 52, "magnetic_order": "none"}, "notes_on_the_results": {"notes": ["Within 1.5 eV of the Fermi level the density of states, per eV and atom and averaged over about 0.1 eV, is highest (0.49) at +1.00 eV. Within 1.5 eV of the Fermi level it is lowest (0.27) at −1.35 eV.", "The rest of the states lies in shells that aren't named, such as most elements' outer s, or in no orbital, as between the atoms. At the Fermi level it is so large that the named shells are a poor description. Most metals' empty p shells aren't projected on, so their neighbours' counts and shares take in part of that weight."]}, "run_times": {"this_property": ["Our DFT code, r²SCAN single point with density of states, 2 runs (14 atoms, 9×9×9 k-mesh, 16×16×16 k-mesh for the density of states): 96 s to 1.8 min each on 16 vCPUs (AMD EPYC).", "Of these, the runs added for the analysis of the shells (methods run: r²SCAN) used 29 vCPU-minutes.", "Of these, the runs added for the analysis of the Fermi level (methods run: r²SCAN) used 26 vCPU-minutes.", "A calculation may also rest on runs that weren't added for it."]}}